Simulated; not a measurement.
{"formula": "K4ThMo4O16", "space_group": "I4_1/a", "property": "orbital make-up of the electronic states", "method": {"name": "r²SCAN, with Löwdin's projections of the states", "program": "our DFT code", "known_error": "In our tests on 61 crystals, our DFT code and VASP agreed within 0.05 eV on a centre and 1 point on a share nine times in ten, but another choice of orbitals often changes a share by 10 to 60% of itself, and typically moves a centre by 0.1 eV, or by 0.3 for an early metal's d and 0.7 for a metal's p."}, "notes": ["Our DFT code projects the states on free atoms' orbitals, made orthogonal by Löwdin's method, and our own script averages over energy, so counts and shares are approximate.", "A shell's centre is the mean energy of the middle 80% of its filled states, over all its element's atoms, and its marks are the means around their 10% and 90% points. Its count includes its share of the bonds, so a formally empty shell has one too.", "What a shell has below the lowest energy that is counted, as in the 2s bands of N, O and F, is left out, so its count can be short.", "Energies are from the valence-band top, and states are counted down to −12 eV, or −17 for K 3p. A shell may have gaps between its marks, so its centre is a mean and needn't be a level. Weight in a distant band can pull a mark far out, and the centre too.", "The shares of the highest filled and the lowest empty state are means over any states that are degenerate with them. Those within 0.3 eV can differ, since a flatter band nearby can outweigh that state.", "In reality the 5f states of Th are much changed by spin–orbit coupling and by correlation, which are left out, so their figures are only a rough guide.", "The rest of the states lies in shells that aren't named, such as most elements' outer s, or in no orbital, as between the atoms. Most metals' empty p shells aren't projected on, so their neighbours' counts and shares take in part of that weight.", "The d shell of Th is wide enough to take in part of the neighbours' states, so its weight in the filled states can be too high.", "The f shell of Th is empty in the free atom, so its count is mixed in from other states, and its weight in the filled states depends much on the projection.", "r²SCAN puts the empty f levels of Th too low, so their share of the lowest empty states can be too high.", "These states are calculated without spin–orbit coupling, which would split Th 5f and Th 6d.", "The remaining notes are on the crystal's structure and ground state.", "In a wide-gap oxide of Ti, V, Nb, Ta, Mo or W, the gap in r²SCAN is typically 0 to 15% below the measured edge of absorption, by our tests."], "structure": {"origin_choice": 2, "cell": {"a": 11.659, "c": 13.061}, "sites": [["K", "16f", 0.097, 0.0121, 0.3563], ["Th", "4a", 0, 0.25, 0.125], ["Mo", "16f", 0.0904, 0.0712, 0.8846], ["O", "16f", 0.0344, 0.4033, 0.8161], ["O", "16f", 0.0705, 0.3572, 0.2682], ["O", "16f", 0.0899, 0.4275, 0.0632], ["O", "16f", 0.1588, 0.4565, 0.448]], "relaxed_in": "r²SCAN", "starting_structure": "a measured one from the Crystallography Open Database"}, "values": {"filled_shells": {"K 3p": {"electrons_per_atom": 6.0, "centre_eV": -10.51, "lower_mark_eV": -10.6, "upper_mark_eV": -10.4}, "Th 6d": {"electrons_per_atom": 1.3, "centre_eV": -2.87, "lower_mark_eV": -4.0, "upper_mark_eV": -1.0}, "Th 5f": {"electrons_per_atom": 0.6, "centre_eV": -1.7, "lower_mark_eV": -3.4, "upper_mark_eV": -0.5}, "Mo 4d": {"electrons_per_atom": 3.4, "centre_eV": -3.25, "lower_mark_eV": -3.9, "upper_mark_eV": -2.6}, "O 2p": {"electrons_per_atom": 4.8, "centre_eV": -1.56, "lower_mark_eV": -3.5, "upper_mark_eV": -0.2}}, "shares_within_0.3_eV_of_the_valence_band_top_percent": {"O 2p": 97, "the rest": 2}, "shares_within_0.3_eV_of_the_conduction_band_bottom_percent": {"Mo 4d": 53, "O 2p": 30, "Th 5f": 5, "Th 6d": 4, "the rest": 7}, "shares_of_the_highest_filled_state_percent": {"O 2p": 98, "the rest": 2}, "shares_of_the_lowest_empty_state_percent": {"Mo 4d": 52, "O 2p": 25, "Th 6d": 6, "Th 5f": 5, "the rest": 12}}, "ground_state": {"method": "r²SCAN", "program": "our DFT code", "energy_above_hull_meV_per_atom": 0, "magnetic_order": "none"}, "notes_on_the_results": {"notes": ["The highest energy at which K 3p holds most of the states is −10.43 eV, and the next band begins 6.30 eV above that."]}, "run_times": {"this_property": ["Our DFT code, r²SCAN single point with density of states (50 atoms, 3×3×3 k-mesh, 7×7×7 k-mesh for the density of states): 1.7 min on 16 vCPUs (AMD EPYC)."]}}